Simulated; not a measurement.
{"formula": "BaH2", "space_group": "Pnma", "property": "relaxed structure and ground state", "method": {"name": "BLYP", "program": "dft", "in_general": "The crystal is relaxed with density functional theory in a plane-wave PAW code, using BLYP, a GGA functional, with spin. DFT starts from a learned potential's guess (PET-MAD or PET-OMat) where that lies near the starting structure, and from the starting structure too where the guess goes far. A few collinear magnetic orders are tried wherever a moment survives, and the relaxation keeps the starting symmetry unless such an order lowers it. All this is at 0 K, for perfectly ordered crystals, without zero-point energy, spin–orbit coupling, a Hubbard U or long-range dispersion forces."}, "values": {"volume_Å3_per_atom": 19.5, "density_g_per_cm3": 3.96, "formation_energy_eV_per_atom": -0.554, "band_gap_eV": 3.19, "least_direct_gap_eV": 3.65, "magnetic_order": "none"}, "structure": {"cell": {"a": 6.978, "b": 4.2, "c": 7.984}, "sites": [["Ba", "4c", 0.2392, 0.25, 0.1127], ["H", "4c", 0.3581, 0.25, 0.4284], ["H", "4c", 0.4705, 0.25, 0.8262]], "relaxed_in": "BLYP", "starting_structure": "a measured one from the Crystallography Open Database", "before_relaxation": {"space_group": "Pnma", "cell": {"a": 6.792, "b": 4.168, "c": 7.858}, "sites": [["Ba", "4c", 0.2397, 0.25, 0.1114], ["H", "4c", 0.354, 0.25, 0.4135], ["H", "4c", 0.457, 0.25, 0.826]]}}, "measured": ["Measured at an unlisted temperature: a = 6.792 Å, b = 4.168 Å and c = 7.858 Å (Zeitschrift für Kristallographie 209, 458, 1994; COD 8103886). The relaxed volume is 5.2% larger. In the measured cell, the relaxed fractional coordinates put every atom but H within 0.02 Å of its measured place, and every H within 0.12 Å. A measured place of H is often rough, above all where it was found with X-rays, which hardly see H and put it too near the atom that it is bonded to."], "notes_on_the_results": {"notes": ["Relaxed BaH₂: space group Pnma, 12 atoms in the primitive cell, 19.50 Å³ per atom, 3.96 g/cm³", "Neighbours: Ba has 9 H at 2.65 to 3.08 Å. H1 has 4 Ba (3 at 2.65 and 1 at 2.68 Å). H2 has 5 Ba (1 at 2.80, 2 at 2.96 and 2 at 3.08 Å).", "Formation energy: −0.554 eV per atom, from bcc Ba (space group Im-3m) and H₂ molecules.", "Magnetism: no moments survive from a start with parallel spins.", "Band gap (BLYP): 3.19 eV, indirect, from a point near k = (0.25, 0, 0) to a point near k = (0.41, 0.35, 0.04). The least direct gap is 3.65 eV, at a point near k = (0.39, 0.35, 0.03). Here k is in the reciprocal axes of the conventional cell."]}, "run_times": {"this_calculation": ["BLYP single point, 2 runs (12 atoms): 10 s (54 k-points, spin-polarised) and 12 s (168 k-points) on 4 vCPUs (Intel Xeon).", "BLYP relaxation (12 atoms, 54 k-points, 5 steps): 12 s on 4 vCPUs (Intel Xeon).", "BLYP single point with band energies, 3 runs (12 atoms, 54 k-points): from 8 s (bands at 30 k-points) to 19 s (bands at 69 k-points) on 4 vCPUs (Intel Xeon), summing to 37 s.", "Together these used 4.7 vCPU-minutes."]}}